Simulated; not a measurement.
{"formula": "MnV2O4", "space_group": "I4_1/a", "property": "the elastic constants, and the bulk, shear and Young's moduli", "method": {"name": "small strains, starting from the crystal as relaxed in r²SCAN+U (U = 1.7 eV on Mn and 1 eV on V)", "program": "our DFT code", "run_in": "r²SCAN+U", "as_run": ["Our DFT code strained the relaxed crystal, in r²SCAN+U."], "by_quantity": ["elastic constant C₁₁, elastic constant C₁₂, elastic constant C₁₃, elastic constant C₃₃, elastic constant C₄₄, elastic constant C₆₆: r²SCAN+U; in the listed cell's axes, as a mean over any domains of the calculated I4_1/a structure"], "in_general": "The cell is strained slightly along each independent direction, its atoms are relaxed, and the elastic constants are read from the stresses, in the ground state's own method and magnetic order. The moduli are Hill's means for a dense polycrystal at 0 K. They say how a perfect crystal gives at first, and nothing of when it yields or breaks. Our DFT code, VASP or ABINIT gives the forces and stresses, and our own scripts fit the constants to them. Outside our DFT code they also relax the atoms, and they correct VASP's stress for its cutoff."}, "notes": ["Our DFT code strained the relaxed crystal, in r²SCAN+U."], "structure": {"origin_choice": 2, "cell": {"a": 6.107, "c": 8.327}, "sites": [["Mn", "4a", 0, 0.25, 0.125], ["V", "8d", 0, 0, 0.5], ["O", "16f", 0.0083, 0.0287, 0.7401]], "relaxed_in": "r²SCAN+U (U = 1.7 eV on Mn and 1 eV on V)", "starting_structure": "a measured one from the Crystallography Open Database"}, "values": {"bulk_modulus_in_GPa": 175, "shear_modulus_in_GPa": 59, "Young's_modulus_in_GPa": 160}, "notes_on_the_results": {"notes": ["Elastic constants in GPa (atoms relaxed under strains of about 1%, x along a and y in the plane of a and b): C₁₁ = 274, C₁₂ = 122, C₁₃ = 146, C₃₃ = 207, C₄₄ = 74.1, C₆₆ = 47.5, C₁₆ = 2.0.", "A polycrystal, by Hill's mean: bulk modulus 175 GPa, shear modulus 59.2 GPa, Young's modulus 160 GPa, Poisson's ratio 0.35."]}, "run_times": {"this_calculation": ["Our DFT code, r²SCAN+U relaxation in a fixed cell for the elastic constants, 5 runs (14 atoms, 5×5×5 k-mesh, spin-polarised): from 9 s (1 step) to 65 s (5 steps) on 16 vCPUs, summing to 2.4 min."]}}